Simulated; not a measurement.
{"formula": "Mg54Ag17", "space_group": "Immm", "property": "relaxed structure and formation energy", "method": {"name": "r²SCAN", "program": "dft", "known_error": "On alloys and other crystals with few anions or none in our tests, it missed measured formation enthalpies by 0.05 eV per atom and volumes by 1.5% on average. Its competing phases and elements may have used any of our builds. Put on one zero, their energies agreed within 0.13 meV per atom in nine of ten, but about one magnetic run in fifty ended in another state."}, "notes": ["A learned potential took the relaxation's first steps, and DFT finished it. No distortion of lower symmetry was looked for, except any that an order of spins or orbitals brings, so the crystal may be unstable against one.", "The hull is built from a list of measured and predicted phases of these elements, in the same method. Most of those were relaxed by a learned potential and then loosely by DFT, which in a few left the potential's cell as it was.", "In our tests the cohesive energies of 22 transition metals missed by 0.4 eV per atom on average, and a compound carries its elements' errors in proportion.", "The states at the Fermi level are averaged over about 0.1 eV.", "A label such as Mg1 counts that element's sites, in the structure's order.", "The formation energy is relative to hcp Mg and fcc Ag.", "Our list of phases has no other structure of this formula, so none was compared."], "values": {"formation_energy_eV_per_atom": -0.127, "energy_above_hull_meV_per_atom": 0, "cohesive_energy_eV_per_atom": 2.12, "band_gap_eV": 0.0, "states_at_fermi_level_per_eV_per_atom": 0.32, "unenhanced_sommerfeld_coefficient_mJ_per_K2_per_mol_of_atoms": 0.76, "density_g_per_cm3": 3.61, "volume_Å3_per_atom": 20.38, "magnetic_order": "none", "dimensions_of_bonding": 3, "is_polar": false, "nearest_neighbours_Å": {"Mg–Ag": 2.62}, "neighbours": {"Mg1": "4 Ag (2 at 2.95 and 2 at 3.02 Å) and 11 Mg at 3.22 to 3.36 Å", "Mg2": "4 Ag (2 at 3.13 and 2 at 3.15 Å) and 11 Mg (4 at 3.23, 6 at 3.26 and 1 at 3.27 Å)", "Mg3, Mg4, Mg6 and Mg8": "2 Ag at 2.62 to 2.95 Å and 10 Mg at 3.02 to 3.34 Å", "Mg5": "4 Ag (3 at 2.78 and 1 at 2.79 Å) and 7 Mg at 2.86 to 3.36 Å", "Mg7": "5 Ag at 2.69 to 2.84 Å and 7 Mg at 2.87 to 3.23 Å [icosahedron]", "Mg9": "4 Ag (1 at 2.69, 1 at 2.99 and 2 at 3.04 Å) and 7 Mg at 3.01 to 3.28 Å", "Mg10": "3 Ag (1 at 2.90, 1 at 2.93 and 1 at 3.55 Å) and 10 Mg at 3.04 to 3.33 Å", "Mg11": "4 Ag at 2.95 to 3.21 Å and 10 Mg at 3.05 to 3.40 Å", "Mg12": "4 Ag at 2.95 to 3.24 Å and 10 Mg at 3.07 to 3.40 Å", "Ag1": "12 Mg (4 at 2.90, 4 at 2.92 and 4 at 2.95 Å) [icosahedron]", "Ag2": "10 Mg at 2.69 to 3.13 Å and 2 Ag at 2.86 Å [icosahedron]", "Ag3": "10 Mg at 2.78 to 3.15 Å and 2 Ag at 2.93 Å [icosahedron]", "Ag4 and Ag5": "11 Mg at 2.67 to 3.24 Å and 1 Ag at 2.86 to 2.93 Å [icosahedron]", "Ag6": "11 Mg (9 at 2.62 to 3.02 and 2 at 3.55 Å)"}, "lowest_mixture_of_other_formulas": [{"formula": "Mg26Ag7", "space_group": "Fm-3", "share_of_atoms": 0.775, "formation_energy_eV_per_atom": -0.117, "structure_is_from": "the Materials Project"}, {"formula": "Mg2Ag", "space_group": "Fd-3m", "share_of_atoms": 0.225, "formation_energy_eV_per_atom": -0.16, "structure_is_from": "Alexandria"}], "energy_above_that_mixture_meV_per_atom": 0}, "measured": ["Measured at an unlisted temperature: a = 14.209 Å, b = 14.240 Å and c = 14.663 Å (Soviet Physics, Crystallography 33, 907, 1988; COD 1509638). The relaxed volume is 2.5% smaller. In the measured cell, the relaxed fractional coordinates put every atom within 0.14 Å of its measured place.", "Measured: volume 20.89 Å³/atom (diffraction)."], "structure": {"cell": {"a": 14.087, "b": 14.11, "c": 14.56}, "sites": [["Mg", "4e", 0.3857, 0, 0], ["Mg", "4g", 0, 0.3843, 0], ["Mg", "4i", 0, 0, 0.3546], ["Mg", "8l", 0, 0.1794, 0.1038], ["Mg", "8l", 0, 0.3173, 0.4018], ["Mg", "8m", 0.111, 0, 0.1691], ["Mg", "8m", 0.398, 0, 0.3362], ["Mg", "8n", 0.175, 0.1085, 0], ["Mg", "8n", 0.3727, 0.3932, 0], ["Mg", "16o", 0.1182, 0.1813, 0.2867], ["Mg", "16o", 0.1885, 0.3099, 0.1086], ["Mg", "16o", 0.1923, 0.3866, 0.3207], ["Ag", "2a", 0, 0, 0], ["Ag", "4f", 0.1898, 0.5, 0], ["Ag", "4j", 0.5, 0, 0.1698], ["Ag", "8l", 0, 0.333, 0.2107], ["Ag", "8m", 0.2015, 0, 0.3337], ["Ag", "8n", 0.3323, 0.2071, 0]], "relaxed_in": "r²SCAN", "before_relaxation": {"source": "a measured one from the Crystallography Open Database", "space_group": "Immm", "cell": {"a": 14.209, "b": 14.24, "c": 14.663}, "sites": [["Mg", "4e", 0.3867, 0, 0], ["Mg", "4g", 0, 0.3827, 0], ["Mg", "4i", 0, 0, 0.3534], ["Mg", "8l", 0, 0.1789, 0.1039], ["Mg", "8l", 0, 0.3171, 0.4019], ["Mg", "8m", 0.1109, 0, 0.1685], ["Mg", "8m", 0.3986, 0, 0.3341], ["Mg", "8n", 0.1744, 0.1079, 0], ["Mg", "8n", 0.3818, 0.3902, 0], ["Mg", "16o", 0.1182, 0.1812, 0.2869], ["Mg", "16o", 0.1887, 0.307, 0.1095], ["Mg", "16o", 0.193, 0.3864, 0.321], ["Ag", "2a", 0, 0, 0], ["Ag", "4f", 0.193, 0.5, 0], ["Ag", "4j", 0.5, 0, 0.1691], ["Ag", "8l", 0, 0.3327, 0.211], ["Ag", "8m", 0.202, 0, 0.3339], ["Ag", "8n", 0.3317, 0.2068, 0]]}}, "notes_on_the_results": {"notes": ["The relaxed crystal is itself among the listed phases, one from the Materials Project, and the Materials Project or the COD lists a sample in its space group.", "No lower state came from starting with parallel or opposed spins."]}, "run_times": {"relaxation_and_ground_state": ["The learned potential PET-MAD, first guess at the structure, which DFT may not use (71 atoms): 16 s on 4 vCPUs (Intel Xeon).", "r²SCAN single point, 16 runs: from 22 s (71 atoms, 3×3×3 k-mesh, light settings) to 5.7 min (142 atoms, 16 k-points, spin-polarised, light settings) on 16 vCPUs, summing to 23 min.", "r²SCAN relaxation, 2 runs (71 atoms, 3 steps): 38 s (3×3×3 k-mesh) and 74 s (72 k-points) on 16 vCPUs (AMD EPYC).", "r²SCAN single point with band energies (71 atoms, 32 k-points, bands at 54 k-points): 1.8 min on 16 vCPUs (AMD EPYC).", "Together these used 7.2 vCPU-hours."]}}